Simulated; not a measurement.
{"formula": "Ca3Al2O6", "space_group": "I4/mmm", "property": "point defect", "of": {"defect": "Li on Ca's site", "site": ["Ca", "4e", 0, 0, 0.1829]}, "method": {"name": "DD-RSH-CAM supercell at one k-point, with the atoms held where r²SCAN left them after a search in PBEsol, and corrected for its size", "program": "VASP 6.6.1, with our DFT code for the band gap and the permittivities, and pydefect 0.10.1 for the correction", "known_error": "Four deep acceptors' levels were 0.4 to 1.2 eV deeper than measured."}, "notes": ["Charges from +1 to −1 were calculated, in a supercell of 99 atoms whose images lie 11.0 Å apart. There, at one mean-value k-point, away from Γ, VASP relaxed eleven defect structures with PBEsol, and then, with r²SCAN, the best at each charge that the defect held. A relaxation stops, often at its first step in the second functional, once it is predicted to gain under 4 meV more in the first or 8 meV in the second, and that gain is counted. One that runs out of steps may have up to 50 meV left. The size correction (after Kumagai and Oba) uses a static permittivity of 12.1 to 17.3 by axis. Of two sites it is on the one that is lowest at a charge of −1, by 0.26 eV in PBEsol. Its other charges were started only there, and on another site its levels may differ.", "This Li has no valence electron left to give once the defect's charge is −1, so at +1 the further holes are on the host's atoms. Only the nearest neighbours are listed, so longer bonds may be left out.", "In our tests on nine oxides of Zn, Cd or main-group metals, DD-RSH-CAM's gap was always wider than the measured one, by 0.7 eV on average. So this gap may be too wide, and levels may lie nearer one edge or both than is given.", "The remaining notes are on the crystal's structure and ground state.", "The gap in r²SCAN is typically 20 to 30% too narrow, by our tests."], "caution": "Some of these results are doubtful; see the notes after them.", "structure": {"cell": {"a": 3.655, "c": 18.892}, "sites": [["Ca", "2a", 0, 0, 0], ["Ca", "4e", 0, 0, 0.1829], ["Al", "4e", 0, 0, 0.3975], ["O", "4e", 0, 0, 0.3031], ["O", "8g", 0, 0.5, 0.0832]], "relaxed_in": "r²SCAN", "starting_structure": "a calculated one from the Open Quantum Materials Database"}, "values": {"host_band_gap_eV": 5.88, "stable_charges": [1, 0, -1], "further_charges_may_be_stable": true, "transition_levels": [{"charges": "+1/0", "above_valence_band_eV": 0.44, "below_conduction_band_eV": 5.45}, {"charges": "0/-1", "above_valence_band_eV": 1.11, "below_conduction_band_eV": 4.77}]}, "ground_state": {"method": "r²SCAN", "program": "our DFT code", "energy_above_hull_meV_per_atom": 42, "magnetic_order": "none"}, "notes_on_the_results": {"notes": ["VASP then ran DD-RSH-CAM on three of the defect's structures and on the perfect cell, with the atoms held. Those are the states that were stable in r²SCAN or might become so, and the hybrid hasn't tested any other charge. The valence-band top is the perfect cell's highest level, moved by r²SCAN's step from its k-point to the true top, and the gap of 5.9 eV is DD-RSH-CAM's by our DFT code. DD-RSH-CAM's share of exact exchange falls from 100% at short range to 30% at long range, which is the inverse of the crystal's electronic permittivity, and is half way between at 0.3 Å.", "As the Fermi level rises through the gap, the defect's charge goes from +1 to 0, then −1. (+1/0) lies 0.44 eV above the valence-band top and 5.45 eV below the conduction-band bottom. (0/−1) lies 1.11 eV above the valence-band top and 4.77 eV below the conduction-band bottom.", "Counting from the valence-band top, the study from r²SCAN's energies, in HSE06's gap of 4.2 eV, has (0/−1) at 0.60 eV. That puts (0/−1) 3.61 eV below HSE06's conduction-band bottom. That study's energy at a charge of 0 isn't plain r²SCAN's, whose self-interaction tends to spread a carrier. The trapped hole's energy is taken from its orbital, as calculated in the same structure without that carrier.", "At a charge of −1, it has 4 O at 1.91 to 2.70 Å, where Ca had 9 O at 2.27 to 2.62 Å (of which 5 O are now 3.03 to 3.31 Å away), and lies 0.6 Å off the site. At a charge of 0, with one unpaired electron and 61% of the atoms' spin on one O, it has 4 O at 1.88 to 2.70 Å, where Ca had 9 O at 2.27 to 2.62 Å (of which 5 O are now 2.83 to 3.17 Å away), and lies 0.6 Å off the site. At a charge of +1, it has 4 O at 2.08 to 2.14 Å, where Ca had 9 O at 2.27 to 2.62 Å (of which 5 O are now 2.96 to 3.21 Å away), and lies 0.8 Å off the site, and one O atom has moved 0.9 Å towards the defect's site, and two O have formed a bond of 1.56 Å.", "At a charge of 0, DD-RSH-CAM leaves a force of 1.4 eV/Å, net of any in the perfect cell, on an atom, so that state might gain up to some tenths of an eV by relaxing. With self-interaction taken out, the study in r²SCAN traps a hole 0.60 eV from the valence-band top, at a charge of 0. Methods can differ by half an eV or more on such a carrier, even on one structure.", "No starting structure put a second hole into the first one's distortion, so a state with two may lie lower than any here, which would deepen its level or add one."]}, "run_times": {"this_property": ["Our DFT code, r²SCAN DFPT permittivity and Born charges with their ground state (11 atoms, 100 k-points, further k-points of its own for the field's response): 18 s on 4 vCPUs (Intel Xeon 6975P-C).", "Our DFT code, RPA@r²SCAN dielectric matrix at one q-point with its ground state (11 atoms, 9 k-points, 1,132 empty bands, 150 eV screening cutoff): 18 s on 16 vCPUs (Intel Xeon).", "Our DFT code, DD-RSH-CAM single point (11 atoms, 49 k-points): 20 s on 16 vCPUs (AMD EPYC).", "Our DFT code, DD-RSH-CAM's screened stand-in single point with band energies (11 atoms, 49 k-points, bands at 1 k-point): 11 s on 16 vCPUs (AMD EPYC).", "Our DFT code, r²SCAN single point (11 atoms, 100 k-points): 6 s on 4 vCPUs (Intel Xeon Platinum 8488C).", "Our DFT code, HSE06 single point with band energies (11 atoms, 49 k-points, bands at 1 k-point): 10 s on 16 vCPUs (AMD EPYC).", "Our DFT code, r²SCAN single point with band energies (11 atoms, 144 k-points, bands at 4 k-points): 5 s on 4 vCPUs (Intel Xeon 6975P-C).", "Our DFT code, r²SCAN DFPT Γ-point phonons, permittivity and Born charges with their ground state (11 atoms, 100 k-points, further k-points of its own for the field's response): 15 s on 16 vCPUs (AMD EPYC).", "pydefect, finite-size charge corrections, 24 runs: 2 to 6 s each on 4 vCPUs (AMD EPYC), summing to 71 s.", "Its runs, timed or not, include those on the perfect crystal, and the semilocal search for the defect's structures."]}}